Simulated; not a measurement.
{"formula": "BaAgVTe3", "space_group": "P2_1/m", "property": "magnetic ground state among collinear orders", "method": {"name": "r²SCAN+rVV10", "program": "dft", "known_error": "On metals of V to Ni other than oxides and halides in our tests, it told rightly whether a magnet has a net moment or is an antiferromagnet in 82 of 96, made strong magnets' net moments 14% too large on average, and gave moments to 13 of 22 that have no magnetic order. Its competing phases and elements may have used one too. Put on one zero, their energies agreed within 0.13 meV per atom in nine of ten, but about one magnetic run in fifty ended in another state."}, "notes": ["The moments are spins alone, and a site's is that within a sphere whose radius is about 0.4 of its atom's shortest bond.", "A label such as Te1 counts that element's sites, in the structure's order.", "The values with spin–orbit coupling rest on a further run, with no atom moved and the spins started along c. All the others leave it out.", "The polarisation is averaged over about 0.1 eV.", "Moments that are too large can reverse the polarisation's sign, as they do in iron.", "In our tests, without rVV10, r²SCAN made most magnetic metals' net moments too large, a few by over half. A weak moment can be several times too large, and even a large one may not be real."], "caution": "Some of these results are doubtful; see the notes after them.", "values": {"magnetic_order": "ferromagnetic", "kind_of_order_is_decided_in_this_method": false, "net_moment_μB_per_formula_unit": 2.01, "magnetisation_T": 0.13, "site_moments_μB": {"V": 2.17, "Te1": -0.08, "Te2": -0.12, "Te3": -0.07}, "spin_polarisation_at_fermi_level_percent": 88, "with_spin_orbit": {"sizes_of_spin_moments_μB": {"V": 2.21}, "net_spin_moment_μB_per_formula_unit": 2.09}, "without_it_on_the_same_k_points": {"sizes_of_spin_moments_μB": {"V": 2.17}, "net_spin_moment_μB_per_formula_unit": 2.02}, "list_of_orders": [{"order": "parallel spins", "energy_meV_per_magnetic_atom": 0}, {"order": "spins opposed in none of the V–V pairs at 4.30 Å, all at 7.09 Å and none at 7.62 Å", "energy_meV_per_magnetic_atom": 2.7}, {"order": "spins opposed in none of the V–V pairs at 4.30 Å, all at 7.09 Å and all at 7.62 Å", "energy_meV_per_magnetic_atom": 5.6}, {"order": "spins opposed in none of the V–V pairs at 4.30 Å, none at 7.09 Å and all at 7.62 Å", "energy_meV_per_magnetic_atom": 7.9}, {"order": "spins opposed in all of the V–V pairs at 4.30 Å, none at 7.09 Å and none at 7.62 Å", "energy_meV_per_magnetic_atom": 31}]}, "structure": {"cell": {"a": 8.356, "b": 4.368, "c": 9.967, "beta": 107.31}, "sites": [["Ag", "2e", 0.0782, 0.25, 0.0889], ["Ba", "2e", 0.2344, 0.25, 0.7666], ["V", "2e", 0.6907, 0.25, 0.6533], ["Te", "2e", 0.0997, 0.25, 0.3726], ["Te", "2e", 0.5346, 0.25, 0.3676], ["Te", "2e", 0.7199, 0.25, 0.9443]], "relaxed_in": "r²SCAN+rVV10", "starting_structure": "a calculated one from the Open Quantum Materials Database"}, "ground_state": {"method": "r²SCAN+rVV10", "program": "dft", "energy_above_hull_meV_per_atom": 51}, "notes_on_the_results": {"notes": ["By their coarse meshes of k-points, the list's energies can be several meV off.", "The magnetic order is undecided, since the lowest states are too close to rank with confidence. One of them has opposed spins and no net moment, and the values are for another.", "This is the lowest state found from 11 collinear starts. The list's distances and energies, per V, are from rougher runs with fewer k-points, on the structure relaxed from parallel spins. With the full k-points, and relaxed only where that promised a gain, the best other state lies 2.2 meV per V higher. The list leaves out further states, from +20 up.", "It isn't a half-metal: the minority spin has a gap of 0.91 eV, but the Fermi level lies 0.11 eV below it.", "Spin–orbit coupling takes the ground state's density of states at the Fermi level from 0.34 to 0.40 per eV per atom."]}}